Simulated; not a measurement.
{"formula": "BaFe2Nb2O9", "space_group": "Fmm2", "property": "orbital make-up of the electronic states", "method": {"name": "r²SCAN+U (U = 2.5 eV on Fe), with Löwdin's projections of the states", "program": "our DFT code", "known_error": "In our tests on eleven compounds of Cr to Ni, VASP's U, which acts on other orbitals than our DFT code's, gave the d states 1 to 9 points more of the valence edge, in one made the lowest empty state another band's, and moved the d states' centre up by up to 0.4 eV and the anion's p down by up to 0.6 in the five where those were compared, while another choice of orbitals often changes a share by 10 to 60% of itself."}, "notes": ["Our DFT code projects the states on free atoms' orbitals, made orthogonal by Löwdin's method, and our own script averages over energy, so counts and shares are approximate.", "A shell's centre is the mean energy of the middle 80% of its filled states, over all its element's atoms, and its marks are the means around their 10% and 90% points. Its count includes its share of the bonds, so a formally empty shell has one too.", "What a shell has below the lowest energy that is counted, as in the 2s bands of N, O and F, is left out, so its count can be short.", "Energies are from the valence-band top, and states are counted down to −12 eV, or −17 for Ba 5p. A shell may have gaps between its marks, so its centre is a mean and needn't be a level. Weight in a distant band can pull a mark far out, and the centre too.", "The U lowers the filled states of the shell that it acts on and raises the empty ones, so these figures depend on its size.", "The shares of the highest filled and the lowest empty state are means over any states that are degenerate with them. Those within 0.3 eV can differ, since a flatter band nearby can outweigh that state.", "The rest of the states lies in shells that aren't named, such as most elements' outer s, or in no orbital, as between the atoms. Most metals' empty p shells aren't projected on, so their neighbours' counts and shares take in part of that weight.", "The empty d shell of Ba is projected on for the shares, and not for the counts.", "The d shell of Ba is wide enough to take in part of the neighbours' states, so its weight in the filled states can be too high.", "These states are calculated without spin–orbit coupling, which would split Ba 5p.", "The remaining notes are on the crystal's structure and ground state.", "In our tests on oxides, the gap in r²SCAN with a U missed measured ones by 0.5 eV on average, and was about as often too wide as too narrow.", "r²SCAN+U can choose the wrong magnetic order, or give one to a crystal that really has none."], "values": {"filled_shells": {"Ba 5p": {"electrons_per_atom": 5.9, "centre_eV": -9.86, "lower_mark_eV": -10.2, "upper_mark_eV": -7.2}, "Fe 3d": {"electrons_per_atom": 5.7, "centre_eV": -6.19, "lower_mark_eV": -7.5, "upper_mark_eV": -2.3}, "Nb 4d": {"electrons_per_atom": 2.5, "centre_eV": -3.81, "lower_mark_eV": -5.6, "upper_mark_eV": -2.3}, "O 2p": {"electrons_per_atom": 5.0, "centre_eV": -2.67, "lower_mark_eV": -5.4, "upper_mark_eV": -0.8}}, "shares_within_0.3_eV_of_the_valence_band_top_percent": {"O 2p": 95, "Ba 5d": 1, "Fe 3d": 1, "the rest": 3}, "shares_within_0.3_eV_of_the_conduction_band_bottom_percent": {"Fe 3d": 90, "O 2p": 5, "Nb 4d": 3, "the rest": 2}, "shares_of_the_highest_filled_state_percent": {"O 2p": 96, "the rest": 4}, "shares_of_the_lowest_empty_state_percent": {"Fe 3d": 95, "O 2p": 3, "the rest": 2}}, "structure": {"cell": {"a": 5.538, "b": 26.069, "c": 5.547}, "sites": [["Ba", "4a", 0, 0, 0], ["Fe", "8c", 0, 0.2254, 0.494], ["Nb", "8c", 0, 0.084, 0.5062], ["O", "4a", 0, 0, 0.497], ["O", "8b", 0.25, 0.25, 0.244], ["O", "8c", 0, 0.1566, 0.4954], ["O", "16e", 0.2488, 0.0764, 0.2439]], "relaxed_in": "r²SCAN+U (U = 2.5 eV on Fe)", "starting_structure": "a calculated one from the Alexandria database"}, "ground_state": {"method": "r²SCAN+U", "program": "our DFT code", "energy_above_hull_meV_per_atom": 107, "magnetic_order": "antiferromagnetic"}, "notes_on_the_results": {"notes": ["The highest energy at which Ba 5p holds most of the states is −9.57 eV, and the next band begins 1.90 eV above that.", "The remaining notes are on the crystal's structure and ground state.", "The crystal's structure is within 0.1 Å of space group I4/mmm."]}, "run_times": {"this_property": ["Our DFT code, r²SCAN+U single point with density of states, 2 runs (28 atoms, 5×5×5 k-mesh, 10×10×10 k-mesh for the density of states, spin-polarised): 9.0 to 14 min each on 16 vCPUs (AMD EPYC).", "Of these, the runs added for the analysis of the shells (methods run: r²SCAN+U) used 3.6 vCPU-hours.", "Of these, the runs added for the analysis of the band edges (methods run: r²SCAN+U) used 2.4 vCPU-hours.", "A calculation may also rest on runs that weren't added for it."]}}